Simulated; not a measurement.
{"formula": "NaPrTe2", "space_group": "Fd-3m", "property": "point defect", "of": {"defect": "V on Pr's site"}, "method": {"name": "r²SCAN+rVV10 supercell at one k-point, searched from several starting structures in PBEsol, corrected for its size, and set against HSE06's band edges", "program": "VASP 6.6.1, with our DFT code for the band edges and the permittivity, and pydefect 0.10.1 for the correction", "known_error": "Twenty-nine levels of Ti to Cu, nearly all in tetrahedral semiconductors, were 0.2 eV from measured ones on average, but both in gaps of over 3.5 eV were 0.8 too high; formation energies were 0.5 eV off for Schottky and Frenkel pairs, nearly all in halides, and a like calculation of neutral oxygen vacancies was 0.8 eV off."}, "notes": ["Charges from +2 to −2 were calculated, in a supercell of 64 atoms whose images lie 12.9 Å apart. There, at one mean-value k-point, away from Γ, VASP relaxed 28 defect structures with PBEsol, and then, with r²SCAN+rVV10, the best at each charge that the defect held. A relaxation stops, often at its first step in the second functional, once it is predicted to gain under 4 meV more in the first or 8 meV in the second, and that gain is counted. One that runs out of steps may have up to 50 meV left. The size correction (after Kumagai and Oba) uses a static permittivity of 15.7.", "Where V has a partly filled d or f shell, its levels are less sure, since r²SCAN misplaces such a shell.", "The remaining notes are on the crystal's structure and ground state.", "Pr is calculated as trivalent, with its 4f electrons held in the core, so their moment and levels are left out. Its PAW file is pslibrary's, regenerated with an added f projector that was set by agreement with VASP.", "The gap in r²SCAN+rVV10 is typically 20 to 30% too narrow, by our tests.", "With spin–orbit coupling a gap in r²SCAN+rVV10 is usually too narrow, so it needn't be nearer the real one than the gap without.", "The ground state's values with spin–orbit coupling are our DFT code's without it, plus the changes that VASP finds in r²SCAN, since our DFT code can't add it with our PAW files that hold 4f electrons in the core."], "caution": "Some of these results are doubtful; see the notes after them.", "values": {"host_band_gap_eV": 1.62, "stable_charges": [1, 0, -1], "transition_levels": [{"charges": "+1/0", "above_valence_band_eV": 0.1, "below_conduction_band_eV": 1.53}, {"charges": "0/-1", "above_valence_band_eV": 0.79, "below_conduction_band_eV": 0.83}], "formation_energy_with_fermi_level_at_valence_band_top_eV": {"+2": 1.12, "+1": 0.74, "0": 0.84, "-1": 1.64}, "formation_energy_with_fermi_level_in_mid_gap_eV": 0.82, "growth_for_these_energies": {"favours_the_defect": "most", "chemical_potentials_from_elements_at_0_K_eV": {"V": -0.89, "Pr": -4.09}, "in_equilibrium_with": ["solid Na₂Te from the Materials Project", "solid V₃Te₄ from the Materials Project", "solid VTe₂ (structure by analogy)"]}, "unpaired_electrons_outside_4f_shells": {"+1": 1, "0": 2, "-1": 3}, "capture_of_a_carrier": {"charge_before": 0, "captures": "electron", "zero_phonon_line_eV": 0.83, "relaxation_energy_eV": 0.29, "mean_phonon_energy_meV": 14, "huang_rhys_factor": 20.6, "classical_barrier_to_nonradiative_capture_eV": 0.25, "emission_peak_if_radiative_eV": 0.54, "emission_width_at_300_K_eV": 0.29}}, "structure": {"origin_choice": 2, "cell": {"a": 12.869}, "sites": [["Na", "16c", 0, 0, 0], ["Pr", "16d", 0.5, 0.5, 0.5], ["Te", "32e", 0.2516, 0.2516, 0.2516]], "relaxed_in": "r²SCAN+rVV10", "starting_structure": "a measured one from the Crystallography Open Database"}, "ground_state": {"method": "r²SCAN+rVV10", "program": "our DFT code", "energy_above_hull_meV_per_atom": 0, "magnetic_order_without_4f_moments": "none"}, "notes_on_the_results": {"notes": ["Aligned by the mean electrostatic potential, HSE06's valence-band top lies 0.22 eV below r²SCAN+rVV10's, and its conduction-band bottom 0.11 eV above r²SCAN+rVV10's, whose gap is 1.29 eV with the supercell's settings. These values leave out spin–orbit coupling, which narrows the ground state's gap by 0.29 eV. The 4f electrons of Pr are held in the core, so any band edge, level or trapping that they would bring is left out. Unless it is said below, a deep level stays put while those edges move, so its depth changes by that edge's shift.", "At a charge of +1, with one unpaired electron and 73% of the atoms' spin on one V, it has 6 Te at 2.70 to 3.11 Å, where Pr had 6 Te at 3.20 Å, and lies 0.3 Å off the site. At a charge of 0, with two unpaired electrons and 90% of the atoms' spin on one V, it has 6 Te at 2.90 to 2.94 Å, where Pr had 6 Te at 3.20 Å. At a charge of −1, with three unpaired electrons and 95% of the atoms' spin on one V, it has 6 Te at 3.01 Å, where Pr had 6 Te at 3.20 Å.", "At a charge of 0 the defect can capture an electron from the conduction-band bottom, which frees 0.83 eV. The atoms then move, by 2.9 amu^½ Å in mass-weighted distance, and give 0.29 eV to phonons, so the emission peaks at 0.54 eV. Of that relaxation, 0.12 eV is the correction for the cell's size, mostly for the ions' polarisation beyond it. The motion and its forces are only those within the cell. By the forces that set off that motion, the phonons' mean energy is 14 meV, and so the Huang–Rhys factor is 21. That makes the band 0.15 eV wide at half its height in the cold, and 0.29 eV at 300 K. The two states' parabolas cross 0.25 eV up, which is the classical barrier to capture without light. Any error in HSE06's gap passes into these energies. Stiff modes rule the phonons' mean energy, so the Huang–Rhys factor is a lower bound. This isn't the light of a transition within V's own d or f shells, which wasn't calculated. In our tests in GaN, this method's emission peaks were 0.15 to 0.9 eV too low.", "With the Fermi level at the valence-band top, the formation energy is 5.86 eV at a charge of −2. By these runs that charge is never stable, and in a larger cell the defect may not keep it.", "At a charge of +2, where it isn't stable, the last carriers may be the band's own, which only so small a cell holds near the defect. The level (+1/0) lies inside r²SCAN's own valence band, and would leave the gap if it moved with that edge to HSE06's. The level (+1/0) lies so near the valence-band top that the charge +1 may not be stable. Only the nearest neighbours are listed, so longer bonds may be left out.", "The remaining notes are on the crystal's structure and ground state.", "The ground state's band edges weren't searched for again with spin–orbit coupling, so its gap with that may be too wide."]}, "run_times": {"this_property": ["Our DFT code, r²SCAN single point, 2 runs (16 atoms): 5 s (16 k-points) and 10 s (4×4×4 k-mesh) on 4 vCPUs.", "Our DFT code, r²SCAN single point with band energies, 3 runs (16 atoms): from 9 s (16 k-points, bands at 2 k-points) to 35 s (16 k-points, bands at 22 k-points) on 4 vCPUs (Intel Xeon), summing to 59 s.", "Our DFT code, HSE06 single point (16 atoms, 3×3×3 k-mesh): 66 s on 16 vCPUs (Intel Xeon).", "Our DFT code, r²SCAN DFPT Γ-point phonons, permittivity and Born charges with their ground state (16 atoms, 4×4×4 k-mesh, 6×6×6 k-mesh for the field's response in a reduced basis): 2.1 min on one H100 GPU.", "pydefect, finite-size charge corrections, 29 runs: 2 to 3 s each on 4 vCPUs, summing to 67 s.", "Its runs, timed or not, include those on the perfect crystal, and any on an element, but not those behind its hull of competing phases."]}}